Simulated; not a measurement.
{"formula": "Tl(H2S)(SH)", "space_group": "P-1", "property": "Bader charges", "method": {"name": "r²SCAN+rVV10, with Bader's analysis of the density", "program": "our DFT code", "known_error": "In our tests on over 100 crystals, our DFT code's and VASP's mean charges of an element differed by 0.01 e in the median, and by about 0.3 e at most, in perchlorates, where our DFT code's match a calculation with all the electrons."}, "notes": ["Sites are numbered by element in the order of the structure's list, and are given only where an element's atoms differ by 0.05 e or more.", "A Bader charge is not an oxidation state: in a salt it's usually smaller, and in an alloy it also counts how the atoms share the space.", "Our own script averages the atoms' charges, and gives any maximum of the density on a bond between two like atoms of a non-metal or metalloid to those atoms.", "The values leave out spin–orbit coupling.", "The remaining notes are on the crystal's structure and ground state.", "The gap in r²SCAN+rVV10 is typically 20 to 30% too narrow, by our tests.", "With spin–orbit coupling a gap in r²SCAN+rVV10 is usually too narrow, so it needn't be nearer the real one than the gap without."], "values": {"mean_charges_e": {"Tl": 0.61, "H": 0.03, "S": -0.34}, "charges_of_unlike_sites_e": {"H1": 0.0, "H2": -0.05, "H3": 0.12, "S1": -0.17, "S2": -0.51}, "mean_basin_volumes_Å3": {"Tl": 34.0, "H": 6.1, "S": 28.4}}, "structure": {"cell": {"a": 5.071, "b": 6.614, "c": 7.653, "alpha": 66.8, "beta": 74.58, "gamma": 69.14}, "sites": [["Tl", "2i", -0.0041, 0.1452, 0.2125], ["H", "2i", 0.2373, 0.4832, 0.4995], ["H", "2i", 0.3551, 0.5678, 0.1407], ["H", "2i", 0.4311, 0.238, 0.7119], ["S", "2i", 0.3458, 0.2537, 0.5481], ["S", "2i", 0.3945, 0.7774, 0.047]], "relaxed_in": "r²SCAN+rVV10", "starting_structure": "a calculated one from the Alexandria database"}, "ground_state": {"method": "r²SCAN+rVV10", "program": "our DFT code", "energy_above_hull_meV_per_atom": 29, "magnetic_order": "none"}, "run_times": {"this_property": ["Our DFT code, r²SCAN+rVV10 single point with Bader charges (12 atoms, 192 k-points): 11 s on 16 vCPUs (Intel Xeon)."]}}